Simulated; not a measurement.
{"formula": "RbAsBrF3", "space_group": "P-1", "property": "band gap", "method": {"name": "HSE06, without phonons or spin–orbit coupling, but for the values that name the coupling", "program": "dft"}, "notes": ["Coordinates of k are in the reciprocal axes of the conventional cell."], "structure": {"cell": {"a": 4.689, "b": 7.766, "c": 8.598, "alpha": 113.04, "beta": 99.37, "gamma": 105.99}, "sites": [["Rb", "2i", 0.0085, 0.3333, 0.1745], ["As", "2i", 0.3368, 0.1593, 0.7154], ["Br", "2i", 0.4644, 0.7775, 0.5835], ["F", "2i", 0.2562, 0.7415, 0.1873], ["F", "2i", 0.2902, 0.1349, 0.9101], ["F", "2i", 0.3498, 0.4122, 0.8085]], "relaxed_in": "r²SCAN", "starting_structure": "a calculated one from the Open Quantum Materials Database"}, "values": {"band_gap_eV": 5.18, "gap_type": "indirect", "valence_top_at": "zone-boundary point k = (0, 0, 0.5)", "conduction_bottom_at": "zone-boundary point k = (0, 0.5, −0.5)", "least_direct_gap_eV": 5.25, "least_direct_gap_at": "zone-boundary point k = (0, 0.5, −0.5)", "band_gap_with_spin_orbit_eV": 5.11}, "ground_state": {"method": "r²SCAN", "program": "dft", "energy_above_hull_meV_per_atom": 0, "band_gap_eV": 4.51, "magnetic_order": "none"}, "notes_on_the_results": {"notes": ["The gap with spin–orbit coupling is HSE06's, less the 0.07 eV that the coupling takes from the gap in r²SCAN on this structure."], "on_the_method": {"known_error": "In our tests on ten ionic halides to which it gave 4 to 6 eV, HSE06 was 1.1 to 2.6 eV narrower than the measured band gap."}}, "run_times": {"this_property": ["HSE06 single point with band energies (12 atoms, 24 k-points, bands at 6 k-points): 10 s on 16 vCPUs (AMD EPYC).", "r²SCAN+SOC single point with band energies (12 atoms, 45 k-points, with a search for the band edges over many further k-points): 11 s on 16 vCPUs (Intel Xeon).", "Together these used 5.6 vCPU-minutes.", "Of these, the runs added for a study of the band edges with spin–orbit coupling (methods run: r²SCAN+SOC) used 2.9 vCPU-minutes.", "A calculation may also rest on runs that weren't added for it."]}}